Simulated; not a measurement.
{"series": "Reduction of M(V) with only water's ligands, at a net charge of 0, to M(III), with a proton for each electron", "what_changes": "the element M", "about": "These values are gathered from the members' own records, and the series may have further members that aren't given here. A pair of members is compared in the methods that have both. The methods disagree on it if two put it in opposite orders, each by more than any stated margin, and it's otherwise too close to tell if one is within that margin. Signs are counted likewise. A percentage is null where the mean size is within the margin. Agreement between methods doesn't show that they're right.", "quantities": [{"quantity": "standard potential against the hydrogen electrode, in V, with 12 outer waters", "methods_and_checks": ["Single points in def2-TZVPD and SMD water, with any CCSD(T) in a local approximation (DLPNO) and near its basis limit, on B3LYP-D4's structures and vibrations of the lowest forms that a learned potential proposed, at 25 °C. Any CCSD(T) has ωB97M-V's outer waters. All methods share their arrangements, which scatter by about 6 kJ/mol a solute, so small differences between members may be chance. Against 76 potentials that were measured, or follow from measured constants, ωB97M-V's values with 12 outer waters were 0.20 V off on average (34% of their mean size), with a mean error of +0.12. The other methods' average misses were: PBE0-D3(BJ) 0.19, r²SCAN-D4 0.31, CCSD(T) 0.08 (on 12). Between like-charged cases that differ only in the ion or the ligand, the 104 changes were off by 35% of their measured mean size, and 96% of the 83 of 0.2 V or more had the right sign. Within one oxidation state, the 46 changes were off by 14% of their measured mean size, and 100% of the 35 of 0.2 V or more had the right sign. The check of ωB97M-V, whose marks were 0.3 V, 50% and 85%, was passed."], "members": [{"member": "As", "note": "[AsO(OH)₃] + 2 H⁺ + 2 e⁻ ⇌ [As(OH)₃] + H₂O. Its record lists a doubt.", "ωB97M-V": 0.44, "PBE0-D3(BJ)": 0.42, "r²SCAN-D4": 0.35, "CCSD(T)": 0.46}, {"member": "Sb", "note": "[Sb(OH)₅(H₂O)] + 2 H⁺ + 2 e⁻ ⇌ [Sb(OH)₃] + 3 H₂O.", "ωB97M-V": 0.55, "PBE0-D3(BJ)": 0.64, "r²SCAN-D4": 0.47, "CCSD(T)": 0.56}], "agreement": {"margin": 0.05, "all methods": {"on_each_member's_sign": {"agree": 2, "disagree": 0}, "on_each_pair's_order": {"agree": 1, "disagree": 0}}, "PBE0-D3(BJ) against ωB97M-V": {"on_each_member's_sign": {"agree": 2, "disagree": 0}, "on_each_pair's_order": {"agree": 1, "disagree": 0}, "mean_difference": 0.035, "mean_absolute_difference_as_percent_of_the_mean_size": 11.1, "mean_absolute_difference_in_changes_between_members_as_percent_of_their_mean_size": 100.0}, "r²SCAN-D4 against ωB97M-V": {"on_each_member's_sign": {"agree": 2, "disagree": 0}, "on_each_pair's_order": {"agree": 1, "disagree": 0}, "mean_difference": -0.085, "mean_absolute_difference_as_percent_of_the_mean_size": 17.2, "mean_absolute_difference_in_changes_between_members_as_percent_of_their_mean_size": 9.1}, "CCSD(T) against ωB97M-V": {"on_each_member's_sign": {"agree": 2, "disagree": 0}, "on_each_pair's_order": {"agree": 1, "disagree": 0}, "mean_difference": 0.015, "mean_absolute_difference_as_percent_of_the_mean_size": 3.0, "mean_absolute_difference_in_changes_between_members_as_percent_of_their_mean_size": 9.1}}}, {"quantity": "standard potential against the hydrogen electrode, in V, with no outer waters", "methods_and_checks": ["Single points in def2-TZVPD and SMD water, with any CCSD(T) in a local approximation (DLPNO) and near its basis limit, on B3LYP-D4's structures and vibrations of the lowest forms that a learned potential proposed, at 25 °C. Each species' form was chosen by ωB97M-V, allowing for outer waters, and so needn't be its lowest without them, or in another method. Against 76 potentials that were measured, or follow from measured constants, ωB97M-V's values with no outer waters were 0.47 V off on average (83% of their mean size), with a mean error of +0.43. The other methods' average misses were: PBE0-D3(BJ) 0.36, r²SCAN-D4 0.27, LC-ωPBE-D3(BJ) 0.44, CCSD(T) 0.29 (on 12). Between like-charged cases that differ only in the ion or the ligand, the 104 changes were off by 29% of their measured mean size, and 99% of the 83 of 0.2 V or more had the right sign. Within one oxidation state, the 46 changes were off by 18% of their measured mean size, and 100% of the 35 of 0.2 V or more had the right sign. The check of ωB97M-V, whose marks were 0.3 V, 50% and 85%, was missed."], "members": [{"member": "As", "note": "[AsO(OH)₃] + 2 H⁺ + 2 e⁻ ⇌ [As(OH)₃] + H₂O. Its record lists a doubt.", "ωB97M-V": 0.65, "PBE0-D3(BJ)": 0.62, "r²SCAN-D4": 0.55, "LC-ωPBE-D3(BJ)": 0.57, "CCSD(T)": 0.67}, {"member": "Sb", "note": "[Sb(OH)₅(H₂O)] + 2 H⁺ + 2 e⁻ ⇌ [Sb(OH)₃] + 3 H₂O.", "ωB97M-V": 0.81, "PBE0-D3(BJ)": 0.84, "r²SCAN-D4": 0.68, "LC-ωPBE-D3(BJ)": 0.75, "CCSD(T)": 0.82}], "agreement": {"margin": 0.05, "all methods": {"on_each_member's_sign": {"agree": 2, "disagree": 0}, "on_each_pair's_order": {"agree": 1, "disagree": 0}}, "PBE0-D3(BJ) against ωB97M-V": {"on_each_member's_sign": {"agree": 2, "disagree": 0}, "on_each_pair's_order": {"agree": 1, "disagree": 0}, "mean_difference": 0.0, "mean_absolute_difference_as_percent_of_the_mean_size": 4.1, "mean_absolute_difference_in_changes_between_members_as_percent_of_their_mean_size": 37.5}, "r²SCAN-D4 against ωB97M-V": {"on_each_member's_sign": {"agree": 2, "disagree": 0}, "on_each_pair's_order": {"agree": 1, "disagree": 0}, "mean_difference": -0.115, "mean_absolute_difference_as_percent_of_the_mean_size": 15.8, "mean_absolute_difference_in_changes_between_members_as_percent_of_their_mean_size": 18.8}, "LC-ωPBE-D3(BJ) against ωB97M-V": {"on_each_member's_sign": {"agree": 2, "disagree": 0}, "on_each_pair's_order": {"agree": 1, "disagree": 0}, "mean_difference": -0.07, "mean_absolute_difference_as_percent_of_the_mean_size": 9.6, "mean_absolute_difference_in_changes_between_members_as_percent_of_their_mean_size": 12.5}, "CCSD(T) against ωB97M-V": {"on_each_member's_sign": {"agree": 2, "disagree": 0}, "on_each_pair's_order": {"agree": 1, "disagree": 0}, "mean_difference": 0.015, "mean_absolute_difference_as_percent_of_the_mean_size": 2.1, "mean_absolute_difference_in_changes_between_members_as_percent_of_their_mean_size": 6.3}}}]}